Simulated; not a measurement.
{"formula": "Mg6NiFeO8", "space_group": "Pmmm", "property": "refractive index and optical absorption", "method": {"name": "r²SCAN+U by independent particles, moved to HSE06's gap, without excitons, local fields, phonons or spin–orbit coupling", "program": "dft", "known_error": "We have no test on magnets, and in our tests on 54 other crystals with direct gaps over 1.2 eV, it missed the refractive index measured below the gap by 3% on average."}, "notes": ["In a magnet one shift for all transitions is crude, and those within an ion's own shell, which colour many such crystals, are missing.", "The onsets share the error of HSE06's gap. In our tests on 44 magnetic insulators of 3d metals, HSE06 missed the measured gap, mostly an edge of absorption, by 0.7 eV on average, and was usually too wide.", "The remaining notes are on the crystal's structure and ground state.", "In our tests on oxides, the gap in r²SCAN with a U missed measured ones by 0.5 eV on average, and was about as often too wide as too narrow.", "r²SCAN+U can choose the wrong magnetic order, or give one to a crystal that really has none.", "With a U, an order of the d orbitals can distort a crystal far more than it really does."], "caution": "The crystal's structure or ground state is in some doubt; see the notes after the results.", "structure": {"cell": {"a": 4.19, "b": 4.235, "c": 8.469}, "sites": [["Mg", "1a", 0, 0, 0], ["Mg", "1c", 0, 0, 0.5], ["Mg", "2r", 0, 0.5, 0.2456], ["Mg", "2s", 0.5, 0, 0.2488], ["Ni", "1f", 0.5, 0.5, 0], ["Fe", "1h", 0.5, 0.5, 0.5], ["O", "1b", 0.5, 0, 0], ["O", "1d", 0.5, 0, 0.5], ["O", "1e", 0, 0.5, 0], ["O", "1g", 0, 0.5, 0.5], ["O", "2q", 0, 0, 0.2504], ["O", "2t", 0.5, 0.5, 0.2443]], "relaxed_in": "r²SCAN+U (U = 2.4 eV on Ni and 2.5 eV on Fe)", "starting_structure": "a calculated one from the Alexandria database"}, "values": {"refractive_index_at_long_wavelengths": 1.83, "electronic_permittivity": 3.37, "refractive_index_at_589_nm": 1.87, "refractive_index_at_589_nm_by_polarisation": {"along a": 1.86, "along b": 1.86, "along c": 1.87}, "birefringence_at_long_wavelengths": 0.008, "birefringence_at_589_nm": 0.012, "abbe_number": 35, "onset_of_direct_absorption_at_1_per_μm_eV": 4.51, "onset_above_band_gap_eV": 1.27, "onset_of_direct_absorption_at_10_per_μm_eV": 4.65, "direct_absorption_at_589_nm_per_μm": 0, "efficiency_of_an_ideal_solar_cell_0.5_μm_thick_by_direct_absorption_percent": 0.2}, "ground_state": {"method": "r²SCAN+U", "program": "dft", "energy_above_hull_meV_per_atom": 18, "magnetic_order": "antiferromagnetic"}, "notes_on_the_results": {"notes": ["Every transition is moved up by 0.74 eV, which makes the least direct gap 3.25 eV, as in HSE06. That is also its band gap, to within 0.02 eV. The calculated cell, of 32 atoms, is nearly 16 copies of a smaller one, whose bands it folds together, so the least direct gap here may be an indirect gap of that smaller cell.", "The transition across r²SCAN+U's least direct gap is forbidden or nearly so: its Kane energy 2|p|²/m is under 0.01 eV. No transition at that point up to 3.0 eV higher has a mean Kane energy of 1 eV.", "Direct absorption that is under 1 per μm, but can still matter in a thick piece, begins at the least direct gap of 3.25 eV.", "Some polarisation reaches 1 per μm at 4.49 eV, and at 4.96 eV all of them do, a spread of 0.47 eV. By axis, it is first reached at 4.85 eV along a, 4.56 eV along b and 4.49 eV along c.", "Up to 10 eV, the mean ε₂, smoothed by 0.1 eV, has peaks of 1.9 at 5.3 eV, 1.7 at 6.2 eV and 2.3 at 7.7 eV.", "The remaining notes are on the crystal's structure and ground state.", "The crystal's structure is within 0.1 Å of space group P4/mmm.", "The crystal's relaxation began in space group P4/mmm with 16 atoms in the primitive cell, and didn't keep that symmetry.", "The lowest calculated mixture of competing phases rests on the fitted energy of Ni, with which that metal's compounds are usually off by 0.1 eV for each of its atoms, and seldom by over 0.3. Alloys and other metal-rich compounds of Ni are left out in r²SCAN+U, and one of them might lower the mixture."]}, "run_times": {"this_property": ["HSE06 single point with band energies (32 atoms, 30 k-points, bands at 6 k-points, spin-polarised): 80 s on 16 vCPUs (AMD EPYC).", "r²SCAN+U single point with independent-particle optics, 2 runs (32 atoms, 150 k-points, spin-polarised): 79 s (1 k-point for the optics, 65 empty bands) and 32 min (95 empty bands, k·p interpolation between the k-points) on 16 vCPUs (AMD EPYC).", "Together these used 9.2 vCPU-hours."]}}